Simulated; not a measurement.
{"formula": "Rb2Li2PuO4", "space_group": "C2/m", "property": "orbital make-up of the electronic states", "method": {"name": "r²SCAN+U (U = 1 eV on Pu), with Löwdin's projections of the states", "program": "dft", "known_error": "We haven't tested it with a U on an f shell, and without a U another choice of orbitals often changes a share by 10 to 60% of itself, and typically moves a centre by 0.1 eV, or by 0.3 for an early metal's d and 0.7 for a metal's p."}, "notes": ["The DFT code projects the states on free atoms' orbitals, made orthogonal by Löwdin's method, and our own script averages over energy, so counts and shares are approximate.", "A shell's centre is the mean energy of the middle 80% of its filled states, over all its element's atoms, and its marks are the means around their 10% and 90% points. Its count includes its share of the bonds, so a formally empty shell has one too.", "What a shell has below the lowest energy that is counted, as in the 2s bands of N, O and F, is left out, so its count can be short.", "Energies are from the valence-band top, and states are counted down to −12 eV, or −17 for Rb 4p. A shell may have gaps between its marks, so its centre is a mean and needn't be a level. Weight in a distant band can pull a mark far out, and the centre too.", "The U lowers the filled states of the shell that it acts on and raises the empty ones, so these figures depend on its size.", "In reality the 5f states of Pu are much changed by spin–orbit coupling and by correlation, which are left out, so their figures are only a rough guide.", "The shares of the highest filled and the lowest empty state are means over any states that are degenerate with them. Those within 0.3 eV can differ, since a flatter band nearby can outweigh that state.", "The rest of the states lies in shells that aren't named, such as most elements' outer s, or in no orbital, as between the atoms. Most metals' empty p shells aren't projected on, so their neighbours' counts and shares take in part of that weight.", "The d shell of Pu is wide enough to take in part of the neighbours' states, so its weight in the filled states can be too high.", "These states are calculated without spin–orbit coupling, which would split Rb 4p.", "The remaining notes are on the crystal's structure and ground state.", "With spin–orbit coupling a gap in r²SCAN+U is usually too narrow, so it needn't be nearer the real one than the gap without.", "r²SCAN+U can choose the wrong magnetic order, or give one to a crystal that really has none."], "caution": "The crystal's structure or ground state is in some doubt; see the notes after the results.", "values": {"filled_shells": {"Rb 4p": {"electrons_per_atom": 5.9, "centre_eV": -11.29, "lower_mark_eV": -11.9, "upper_mark_eV": -10.8}, "Pu 6d": {"electrons_per_atom": 1.5, "centre_eV": -3.16, "lower_mark_eV": -4.6, "upper_mark_eV": -2.1}, "Pu 5f": {"electrons_per_atom": 4.9, "centre_eV": -1.05, "lower_mark_eV": -2.7, "upper_mark_eV": -0.1}, "O 2p": {"electrons_per_atom": 5.1, "centre_eV": -2.35, "lower_mark_eV": -3.4, "upper_mark_eV": -1.3}}, "shares_within_0.3_eV_of_the_valence_band_top_percent": {"Pu 5f": 71, "O 2p": 25, "the rest": 3}, "shares_within_0.3_eV_of_the_conduction_band_bottom_percent": {"Pu 5f": 83, "O 2p": 12, "Pu 6d": 1, "the rest": 4}, "shares_of_the_highest_filled_state_percent": {"Pu 5f": 72, "O 2p": 25, "the rest": 2}, "shares_of_the_lowest_empty_state_percent": {"Pu 5f": 83, "O 2p": 12, "the rest": 4}}, "structure": {"cell": {"a": 12.5, "b": 3.52, "c": 6.605, "beta": 110.42}, "sites": [["Rb", "4i", 0.1417, 0, 0.5692], ["Li", "4i", 0.3175, 0, 0.0184], ["Pu", "2a", 0, 0, 0], ["O", "4i", 0.1891, 0, 0.1251], ["O", "4i", 0.4803, 0, 0.2057]], "relaxed_in": "r²SCAN+U (U = 1 eV on Pu)", "starting_structure": "a calculated one from the Alexandria database"}, "ground_state": {"method": "r²SCAN+U", "program": "dft", "energy_above_hull_meV_per_atom": 0, "magnetic_order": "antiferromagnetic"}, "notes_on_the_results": {"notes": ["The highest energy at which Rb 4p holds most of the states is −10.65 eV, and the next band begins 6.85 eV above that.", "The remaining notes are on the crystal's structure and ground state.", "The ground state's moments on plutonium are the spins alone, without the orbital moments that spin–orbit coupling brings. The real moments on plutonium, and their order, may be quite different, or they may vanish.", "The electrons with a U may settle in several states, and this is the lowest that a search found in this cell."]}, "run_times": {"this_property": ["r²SCAN+U single point with density of states (18 atoms, 80 k-points, 810-point k-mesh for the density of states, spin-polarised): 65 s on 16 vCPUs (AMD EPYC)."]}}